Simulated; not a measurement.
{"formula": "CsSrDyBr6", "space_group": "P-31c", "property": "relaxed structure and formation energy", "method": {"name": "r²SCAN+rVV10", "program": "our DFT code"}, "notes": ["A learned potential took the relaxation's first steps, and DFT finished it. No distortion of lower symmetry was looked for, except any that an order of spins or orbitals brings, so the crystal may be unstable against one.", "The hull is built from a list of measured and predicted phases of these elements, in the same method. Most of those were relaxed by a learned potential and then loosely by DFT, which in a few left the potential's cell as it was.", "Our list of phases has no other structure of this formula, so none was compared.", "Dy is calculated as trivalent, with its 4f electrons held in the core, so their moment and levels are left out. Its PAW file is pslibrary's, regenerated with an added f projector that was set by agreement with VASP.", "Holding 4f in the core leaves false steps in formation energy from one lanthanide to the next. The energy above the hull mostly cancels these steps. A frozen 4f shell overstates the lanthanides' contraction. In our r²SCAN tests against measured cells, insulators' volumes were typically 2% too large with Pr or Nd and 1 to 2% too small with Dy to Tm, against 0.5% too large with Y, La or Lu.", "The gap in r²SCAN+rVV10 is usually too narrow, but the 4f levels that are left out, above all Pr's and Tb's, can really lie inside a wide gap, and make the real one narrower still."], "values": {"formation_energy_eV_per_atom": -2.201, "energy_above_hull_meV_per_atom": 53, "band_gap_eV": 5.25, "gap_is_direct": false, "least_direct_gap_eV": 5.26, "density_g_per_cm3": 3.84, "volume_Å3_per_atom": 41.4, "magnetic_order_without_4f_moments": "none", "dimensions_of_bonding": 3, "is_polar": false, "nearest_neighbours_Å": {"Dy–Br": 2.8, "Sr–Br": 3.03, "Cs–Br": 3.55}, "neighbours": {"Cs": "6 Br at 3.55 Å [CsBr₆ octahedron]", "Sr": "6 Br at 3.03 Å [SrBr₆ octahedron, angles 77 to 99°]", "Dy": "6 Br at 2.80 Å [DyBr₆ octahedron, angles 85 to 99°]", "Br": "1 Dy at 2.80 Å, 1 Sr at 3.03 Å and 1 Cs at 3.55 Å"}, "lowest_mixture_of_other_formulas": [{"formula": "Cs3Dy2Br9", "space_group": "R-3c", "share_of_atoms": 0.389, "formation_energy_eV_per_atom": -2.173, "structure_is_by_analogy": true}, {"formula": "SrBr2", "space_group": "P4/n", "share_of_atoms": 0.333, "formation_energy_eV_per_atom": -2.424, "structure_is_from": "the Materials Project"}, {"formula": "CsDy2Br7", "space_group": "Pnma", "share_of_atoms": 0.278, "formation_energy_eV_per_atom": -2.162, "structure_is_by_analogy": true}], "energy_above_that_mixture_meV_per_atom": 53}, "structure": {"cell": {"a": 7.685, "c": 14.569}, "sites": [["Cs", "2b", 0, 0, 0], ["Sr", "2c", "1/3", "2/3", 0.25], ["Dy", "2d", "2/3", "1/3", 0.25], ["Br", "12i", 0.0232, 0.3949, 0.6361]], "relaxed_in": "r²SCAN+rVV10", "before_relaxation": {"source": "a calculated one from the Alexandria database", "space_group": "P-31c", "cell": {"a": 7.758, "c": 15.643}, "sites": [["Cs", "2b", 0, 0, 0], ["Sr", "2c", "1/3", "2/3", 0.25], ["Dy", "2d", "2/3", "1/3", 0.25], ["Br", "12i", 0.0243, 0.388, 0.6445]]}}, "notes_on_the_results": {"notes": ["Through its 6 Br, Sr shares edges with 3 Dy. Through its 6 Br, Dy shares edges with 3 Sr. That count leaves out Cs.", "The formation energy is relative to bcc Cs, fcc Sr (ferromagnetic in r²SCAN+rVV10, unlike the real metal; the moments lower that metal by about 8 meV per Sr atom), hcp Dy (taken without spin, though weak 5d moments would lower that metal by about 20 meV per atom in r²SCAN with 4f frozen) and solid Br₂.", "No moments survive from a start with parallel spins.", "The band gap is indirect, from a point near k = (0.33, 0, 0) to a point near k = (0.29, 0.29, 0.44). The least direct gap lies at a point near k = (0.67, −0.33, 0.23). Here k is in the reciprocal axes of the conventional cell."], "on_the_method": {"known_error": "On compounds with a large volume per atom in our tests, it missed measured formation enthalpies by 0.06 eV per atom and volumes by 1.7% on average. Its competing phases and elements may have used any of our builds. Put on one zero, their energies agreed within 0.13 meV per atom in nine of ten, but about one magnetic run in fifty ended in another state."}}, "run_times": {"relaxation_and_ground_state": ["The learned potential PET-OMat, first guess at the structure, which DFT may not use (18 atoms): 12 s on 4 vCPUs (Intel Xeon).", "Our DFT code, r²SCAN+rVV10 single point (18 atoms, 18 k-points, spin-polarised): 45 s on 4 vCPUs (Intel Xeon).", "Our DFT code, r²SCAN+rVV10 relaxation, 3 runs (18 atoms): from 7 s (18 k-points, 2 steps) to 27 s (18 k-points, 8 steps) on 16 vCPUs (Intel Xeon), summing to 46 s.", "Our DFT code, r²SCAN+rVV10 single point with band energies, 2 runs (18 atoms, 18 k-points): 8 s (bands at 30 k-points) and 19 s (bands at 31 k-points) on 16 vCPUs.", "Together these used 23 vCPU-minutes."]}}